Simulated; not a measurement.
{"formula": "Fe2VSe4", "space_group": "C2/m", "property": "relaxed structure and formation energy", "method": {"name": "r²SCAN", "program": "dft", "known_error": "On layered and molecular crystals in our tests, it missed measured formation enthalpies by 0.09 eV per atom on average, and without dispersion forces made volumes 4% too large. Its competing phases and elements may have used any of our builds. Put on one zero, their energies agreed within 0.13 meV per atom in nine of ten, but about one magnetic run in fifty ended in another state."}, "notes": ["The hull is built from a list of measured and predicted phases of these elements, in the same method. Most of those were relaxed by a learned potential and then loosely by DFT, which in a few left the potential's cell as it was.", "In our tests the cohesive energies of 22 transition metals missed by 0.4 eV per atom on average, and a compound carries its elements' errors in proportion.", "A label such as Se1 counts that element's sites, in the structure's order.", "The formation energy is relative to ferromagnetic bcc Fe, bcc V and trigonal Se.", "Without a U, r²SCAN can turn an insulating sulfide or selenide with moments into a metal, as r²SCAN did GaV₄S₈ in our tests, though most such metals had no gap in HSE06 either.", "r²SCAN can give a metal moments that are too large, or that the real one lacks, and can choose the wrong order."], "caution": "Some of these results are doubtful; see the notes after them.", "structure": {"cell": {"a": 14.713, "b": 3.462, "c": 7.011, "beta": 126.35}, "sites": [["Fe", "4i", 0.2362, 0, 0.3243], ["V", "2a", 0, 0, 0], ["Se", "4i", 0.1169, 0, 0.462], ["Se", "4i", 0.3721, 0, 0.0062]], "relaxed_in": "r²SCAN", "before_relaxation": {"source": "a calculated one from the Materials Project", "space_group": "C2/m", "cell": {"a": 12.921, "b": 3.476, "c": 6.32, "beta": 118.69}, "sites": [["Fe", "4i", 0.2501, 0, 0.3039], ["V", "2a", 0, 0, 0], ["Se", "4i", 0.1116, 0, 0.4564], ["Se", "4i", 0.3611, 0, 0.0194]]}}, "values": {"formation_energy_eV_per_atom": -0.555, "energy_above_hull_meV_per_atom": 79, "cohesive_energy_eV_per_atom": 4.0, "band_gap_eV": 0.0, "states_at_fermi_level_per_eV_per_atom": 0.28, "unenhanced_sommerfeld_coefficient_mJ_per_K2_per_mol_of_atoms": 0.67, "density_g_per_cm3": 5.53, "volume_Å3_per_atom": 20.54, "magnetic_order": "antiferromagnetic", "kind_of_order_is_decided_in_this_method": true, "net_moment_μB_per_formula_unit": 0.0, "dimensions_of_bonding": 2, "is_polar": false, "nearest_neighbours_Å": {"Fe–Se": 2.45, "V–Se": 2.58}, "neighbours": {"Fe": "5 Se (1 at 2.45, 2 at 2.46 and 2 at 2.55 Å), 1 V at 2.81 Å and 2 Fe at 2.84 Å", "V": "6 Se (4 at 2.58 and 2 at 2.62 Å) and 2 Fe at 2.81 Å [VSe₆ octahedron, angles 84 to 96°]", "Se1": "3 Fe (1 at 2.45 and 2 at 2.46 Å) and 1 V at 2.62 Å", "Se2": "2 Fe at 2.55 Å and 2 V at 2.58 Å"}, "shortest_distances_of_other_pairs_Å": {"V–V": 3.46}, "lowest_mixture_of_other_formulas": [{"formula": "Fe4Se5", "space_group": "P4/n", "share_of_atoms": 0.643, "formation_energy_eV_per_atom": -0.429, "structure_is_from": "our own calculations"}, {"formula": "V5Se8", "space_group": "C2/m", "share_of_atoms": 0.232, "formation_energy_eV_per_atom": -0.98, "structure_is_from": "the Materials Project"}, {"formula": "V3Se4", "space_group": "C2/m", "share_of_atoms": 0.125, "formation_energy_eV_per_atom": -1.047, "structure_is_from": "the Materials Project"}], "energy_above_that_mixture_meV_per_atom": 79}, "notes_on_the_results": {"notes": ["DFT reaches this structure both by itself and after a learned potential has taken the relaxation's first steps. No distortion of lower symmetry was looked for, except any that an order of spins or orbitals brings, so the crystal may be unstable against one.", "The states at the Fermi level are averaged over about 0.1 eV. Its bands overlap so little that this average may be what gives it most of them, so they and the Sommerfeld coefficient are only rough.", "Through its 5 Se, Fe shares a face with 1 V, edges with 4 Fe, and corners with 4 V. Through its 6 Se, V shares faces with 2 Fe, edges with 2 V, and corners with 8 Fe.", "The strongest bonds, judged by their lengths, form layers, and the shortest contact between those is Fe–Se at 3.78 Å.", "Another structure of this formula, one from the Materials Project in space group Cm, lies 12 meV per atom below the crystal. That structure has a formation energy of −0.568 eV per atom and 19.2 Å³ per atom, and is listed with 7 atoms in its primitive cell. On its own mesh of k-points, that structure's gap is 0.1 eV in r²SCAN (a full calculation may find another magnetic order, and a gap that differs by about 1 eV).", "In its magnetic order, a distortion strains the crystal by up to 0.8% and shifts atoms by up to 0.07 Å, which is averaged out in the structure that is given. Before that averaging, Fe has 5 Se at 2.45 to 2.62 Å.", "It has no gap, as the valence and conduction bands overlap, by at least 0.09 eV."]}, "run_times": {"relaxation_and_ground_state": ["r²SCAN single point, 3 runs (7 atoms): from 10 s (60 k-points, spin-polarised) to 15 s (384 k-points, light settings) on 4 vCPUs (AMD EPYC), summing to 39 s.", "r²SCAN single point, 25 runs (spin-polarised, light settings): from 8 s (7 atoms, 384 k-points) to 24 s (14 atoms, 200 k-points) on 16 vCPUs (AMD EPYC), summing to 5.5 min.", "r²SCAN relaxation, 10 runs (spin-polarised): from 8 s (7 atoms, 108 k-points, 2 steps) to 60 s (7 atoms, 288 k-points, 10 steps) on 16 vCPUs (AMD EPYC), summing to 5.4 min.", "r²SCAN single point with band energies, 3 runs (14 atoms, 336 k-points, spin-polarised): from 32 s (bands at 30 k-points) to 79 s (bands at 454 k-points) on 16 vCPUs (AMD EPYC), summing to 2.5 min.", "Together these used 3.6 vCPU-hours."]}}